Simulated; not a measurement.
{"material": "amorphous SiO₂/largely crystalline HfO₂ with an oxide layer of 50% C and 50% Ca", "family": "dipole layers between amorphous silica and largely crystalline hafnia", "design": {"dopant": "C", "codopant": "Ca", "share": 50}, "added_cations_1e14_per_cm2": {"C": 3.63, "Ca": 3.63}, "method": "Learned potentials made this structure. NEP89 quenched the two films, and PET-MAD relaxed them, and then, with every mass set to 25 u, melted the middle of the stack at 5000 K, held it at 3200 K for 4.5 ps, cooled it to 1400 K in 9 ps and then to 100 K, and relaxed it. r²SCAN at 500 eV (PAW, Γ point, dipole correction) then relaxed it for up to 12 steps, towards 0.12 eV/Å. Atoms tagged 0 stayed where the potentials put them, and those tagged 2 moved as one body. The undoped stacks' and crystalline oxides' values were calculated beforehand in the DFT code, with the same PAW files. A threshold shift is the vacuum step of a blank, which is the same stack with a layer of HfO₂, less this stack's. In trials with C alone, no chain of bonds joined the silica to the hafnia in 12 of 16 cells. The shift of such a cell is that of two separate faces with the oxide between them, and not of a bonded gate stack. About half of the carbon was free CO₂.", "check_against_measurements": "This method missed its check: for six elements, differences between mean shifts were 0.32 V off, where 0.25 was allowed and predicting no change gives 0.44. That supports a large change's direction, and not its size. The other quantities are unchecked. No measured shift was compared for C. No measured shift was compared for Ca.", "limits": "There is no silicon channel, gate metal or fixed charge, and the layer was put at the interface by hand. The potentials have no explicit long-range electrostatics. PET-MAD's energies favour large dipoles more than r²SCAN's do, so it probably exaggerates differences between layers. The slab's free faces can set its gap. The melt's height is fixed by an assumed volume for each oxide, which the added thickness mostly repeats.", "note": "This is one small glass. Its step scatters from glass to glass by 0.6 to 1.2 V, depending on the layer, so only the mean of many is a prediction. A state's shares are as the DFT code divides it among the atoms, and another division would give other shares.", "zero_of_the_shifts": "The blank only adds HfO₂ to HfO₂, which should shift nothing, yet its vacuum step lies 0.26 ± 0.05 V from that of the stack with no layer, for an unknown cause. So the zero of these shifts is unsure by about that much, and those from the blank were mostly more negative than the measured ones.", "threshold_shift_of_all_cells_V": {"mean": -0.777, "standard_error": 0.092, "cells": 124, "mean_from_the_stack_with_no_layer": -0.517}, "r2SCAN": {"vacuum_step_hafnia_less_silica_eV": -1.066, "slab_gap_eV": 4.107, "highest_filled_state_shares": {"O": 0.95, "Si": 0.04, "Hf": 0.0, "Ca": 0.01, "C": 0.0}, "lowest_empty_state_shares": {"O": 0.4, "Si": 0.0, "Hf": 0.6, "Ca": 0.0, "C": 0.0}, "threshold_shift_V": 0.101, "largest_force_left_eV_per_angstrom": 0.088, "dopants": {"C": {"effective_coordination_number": 2.63, "oxygen_bond_angstrom": 1.249, "share_of_its_oxygens_on_Si": 0.18, "share_of_its_oxygens_on_Hf": 0.36}, "Ca": {"effective_coordination_number": 5.2, "oxygen_bond_angstrom": 2.335, "share_of_its_oxygens_on_Si": 0.19, "share_of_its_oxygens_on_Hf": 0.62}}, "Si_O_Si_bridges": 45, "oxygens_on_one_Si": 6, "O_O_bonds": 0}, "HSE06_on_that_structure": {"vacuum_step_hafnia_less_silica_eV": -1.168, "slab_gap_eV": 5.199}, "structure_from_the_learned_potentials": {"cell_angstrom": [10.5, 10.5, 29.0], "elements": "O Si Si Si O O O Si O O O O O O O Si O O Si Si O O Si O O Si O O Si O Si O Si O Si O O O Si O O O O O Si Si O O O Si O O O O Si O O Si O O O O O Si O Si O Si Si Si O O O O Hf O O O Hf Hf O Hf O Hf Hf O O Hf O O O O Hf O O O O Hf Hf O O O Hf O O Hf O O O O Hf O Hf Hf O O Hf Hf Hf O O O O O O O O O Hf O O Hf Hf Hf Hf O O O O Hf O O O O O O O O Ca C O O Ca C O C Ca O Ca O O O O C", "tags": "00010101100101010011101101110001011110000001000010010101011110101100010112121211111222221212111212222222112122211212121121221211112122121122211111111111111111111111", "positions_angstrom": [[7.743, 0.365, 5.348], [9.655, 6.299, 7.966], [7.18, 1.645, 6.223], [8.579, 7.066, 10.938], [1.966, 5.513, 5.55], [2.308, 3.573, 9.346], [10.245, 7.582, 7.182], [1.891, 9.01, 10.095], [1.605, 7.34, 10.242], [6.762, 8.245, 5.153], [7.498, 1.3, 7.801], [3.586, 1.042, 12.843], [8.402, 5.485, 7.316], [5.608, 8.107, 10.736], [0.429, 5.288, 7.888], [2.706, 2.236, 12.157], [3.124, 0.401, 6.574], [3.268, 7.054, 7.312], [4.394, 8.962, 15.097], [3.409, 5.234, 12.851], [7.214, 6.143, 11.088], [9.973, 4.476, 5.596], [5.594, 6.498, 10.883], [3.337, 5.28, 14.465], [5.882, 6.712, 7.141], [0.931, 6.354, 11.354], [8.037, 8.553, 11.502], [7.148, 10.216, 9.915], [1.796, 0.036, 7.444], [5.55, 1.588, 6.023], [4.544, 6.226, 7.899], [3.963, 8.935, 13.542], [3.195, 3.532, 7.991], [9.132, 6.824, 9.429], [0.072, 3.345, 11.638], [1.17, 2.657, 12.647], [7.68, 6.91, 15.322], [1.057, 1.199, 8.339], [6.973, 10.341, 8.35], [4.412, 6.795, 5.014], [4.245, 4.676, 7.516], [9.366, 8.758, 5.162], [4.045, 2.17, 8.099], [4.738, 5.926, 12.138], [7.913, 9.271, 5.742], [8.308, 4.665, 5.919], [7.144, 5.593, 5.115], [2.264, 9.379, 8.49], [3.455, 3.679, 12.317], [2.872, 6.86, 5.734], [5.365, 10.351, 7.992], [4.851, 6.104, 9.495], [7.734, 9.245, 7.391], [3.21, 9.412, 11.065], [6.051, 6.814, 5.529], [0.018, 2.473, 10.283], [7.751, 3.126, 5.893], [6.6, 9.298, 11.118], [0.593, 9.719, 10.649], [5.72, 1.813, 17.894], [2.091, 6.109, 12.449], [1.903, 3.441, 6.979], [9.965, 7.027, 11.855], [0.908, 4.65, 6.456], [0.394, 4.836, 11.095], [4.009, 10.027, 12.332], [0.64, 10.018, 6.473], [0.274, 8.526, 5.982], [4.538, 0.976, 7.141], [1.446, 2.162, 9.581], [1.712, 7.989, 5.344], [2.464, 1.558, 10.699], [1.441, 10.116, 13.728], [2.175, 5.802, 22.165], [9.792, 2.413, 19.883], [10.148, 2.306, 21.958], [10.278, 9.943, 15.174], [2.176, 9.302, 22.168], [5.297, 2.418, 19.734], [3.32, 4.995, 16.417], [6.791, 5.747, 18.435], [7.993, 5.896, 20.038], [9.117, 10.139, 18.622], [3.641, 9.301, 23.565], [6.306, 0.558, 22.463], [7.421, 2.309, 22.166], [4.893, 5.807, 21.981], [6.306, 7.556, 22.464], [0.502, 0.58, 20.376], [4.936, 0.555, 23.938], [5.312, 4.485, 16.127], [7.752, 4.058, 23.982], [10.371, 9.145, 19.852], [1.928, 6.064, 17.561], [3.713, 9.662, 18.452], [7.418, 9.307, 22.168], [3.756, 7.475, 19.729], [3.641, 2.3, 23.565], [8.898, 2.306, 23.546], [10.19, 7.556, 23.913], [7.75, 0.559, 23.981], [10.146, 5.805, 21.958], [3.64, 5.801, 23.563], [4.893, 9.306, 21.982], [1.206, 7.732, 20.288], [2.629, 8.032, 17.977], [2.493, 7.55, 23.982], [5.94, 0.509, 20.306], [2.493, 4.051, 23.981], [4.936, 7.552, 23.938], [1.061, 0.551, 22.446], [9.162, 4.396, 19.619], [10.267, 0.307, 17.097], [1.061, 4.051, 22.443], [7.968, 1.926, 19.469], [2.493, 0.55, 23.986], [4.903, 5.855, 19.653], [8.898, 5.805, 23.546], [2.233, 2.933, 18.857], [0.37, 2.023, 18.14], [10.192, 4.053, 23.914], [6.281, 7.358, 20.39], [10.189, 0.556, 23.914], [4.936, 4.054, 23.939], [9.17, 7.369, 19.628], [4.894, 2.308, 21.982], [5.674, 7.765, 15.25], [4.462, 6.471, 17.529], [5.103, 9.15, 19.753], [3.465, 1.603, 19.404], [2.176, 2.3, 22.167], [7.278, 0.51, 18.199], [1.06, 7.552, 22.443], [8.897, 9.305, 23.546], [6.193, 6.057, 16.617], [7.42, 5.806, 22.166], [2.731, 3.183, 16.931], [1.072, 3.782, 20.251], [7.751, 7.556, 23.98], [6.306, 4.057, 22.464], [10.146, 9.306, 21.958], [0.905, 9.198, 17.98], [6.412, 9.232, 18.293], [8.787, 1.161, 12.886], [3.864, 4.172, 19.281], [5.691, 10.204, 12.114], [7.412, 8.888, 14.282], [3.24, 8.421, 16.065], [10.002, 9.709, 12.478], [6.454, 3.16, 10.012], [5.082, 10.354, 15.477], [7.462, 2.738, 13.714], [3.778, 0.916, 16.944], [1.0, 10.339, 14.857], [6.24, 4.226, 20.391], [7.016, 7.91, 14.895], [7.024, 0.684, 14.608], [6.986, 3.835, 9.237], [0.514, 5.835, 19.421], [9.115, 3.36, 12.392], [5.911, 2.498, 10.793], [8.352, 0.808, 16.51], [1.592, 0.503, 15.823], [8.427, 2.383, 13.022]]}, "structure_after_r2SCAN": {"cell_angstrom": [10.5, 10.5, 29.0], "elements": "O Si Si Si O O O Si O O O O O O O Si O O Si Si O O Si O O Si O O Si O Si O Si O Si O O O Si O O O O O Si Si O O O Si O O O O Si O O Si O O O O O Si O Si O Si Si Si O O O O Hf O O O Hf Hf O Hf O Hf Hf O O Hf O O O O Hf O O O O Hf Hf O O O Hf O O Hf O O O O Hf O Hf Hf O O Hf Hf Hf O O O O O O O O O Hf O O Hf Hf Hf Hf O O O O Hf O O O O O O O O Ca C O O Ca C O C Ca O Ca O O O O C", "tags": "00010101100101010011101101110001011110000001000010010101011110101100010112121211111222221212111212222222112122211212121121221211112122121122211111111111111111111111", "positions_angstrom": [[7.743, 0.365, 5.348], [9.655, 6.299, 7.966], [7.18, 1.645, 6.223], [8.624, 7.067, 10.935], [1.966, 5.513, 5.55], [2.307, 3.572, 9.343], [10.245, 7.582, 7.182], [1.904, 9.03, 10.091], [1.635, 7.362, 10.22], [6.762, 8.245, 5.153], [7.498, 1.3, 7.801], [3.664, 1.058, 12.794], [8.402, 5.485, 7.316], [5.662, 8.11, 10.666], [0.429, 5.288, 7.888], [2.782, 2.25, 12.109], [3.124, 0.401, 6.574], [3.268, 7.054, 7.312], [4.524, 8.862, 14.986], [3.484, 5.226, 12.773], [7.259, 6.148, 11.075], [9.973, 4.476, 5.596], [5.647, 6.505, 10.849], [3.42, 5.247, 14.378], [5.882, 6.712, 7.141], [0.977, 6.368, 11.328], [8.074, 8.553, 11.475], [7.192, 10.226, 9.905], [1.796, 0.036, 7.444], [5.55, 1.588, 6.023], [4.544, 6.226, 7.899], [4.025, 8.884, 13.451], [3.195, 3.532, 7.991], [9.161, 6.831, 9.424], [0.138, 3.383, 11.632], [1.265, 2.717, 12.62], [7.866, 6.94, 15.158], [1.057, 1.199, 8.339], [6.973, 10.341, 8.35], [4.412, 6.795, 5.014], [4.245, 4.676, 7.516], [9.366, 8.758, 5.162], [4.045, 2.17, 8.099], [4.811, 5.947, 12.113], [7.913, 9.271, 5.742], [8.308, 4.665, 5.919], [7.144, 5.593, 5.115], [2.264, 9.379, 8.49], [3.557, 3.683, 12.209], [2.872, 6.86, 5.734], [5.365, 10.351, 7.992], [4.867, 6.098, 9.486], [7.734, 9.245, 7.391], [3.247, 9.431, 11.017], [6.051, 6.814, 5.529], [0.037, 2.478, 10.3], [7.751, 3.126, 5.893], [6.64, 9.295, 11.092], [0.604, 9.734, 10.633], [5.886, 1.668, 17.708], [2.158, 6.092, 12.39], [1.903, 3.441, 6.979], [10.01, 7.028, 11.846], [0.908, 4.65, 6.456], [0.433, 4.859, 11.044], [4.044, 10.026, 12.292], [0.64, 10.018, 6.473], [0.274, 8.526, 5.982], [4.538, 0.976, 7.141], [1.452, 2.156, 9.579], [1.712, 7.989, 5.344], [2.491, 1.551, 10.671], [1.563, 10.076, 13.503], [2.353, 5.638, 21.961], [9.995, 2.25, 19.69], [10.326, 2.143, 21.754], [10.432, 9.842, 14.962], [2.354, 9.139, 21.964], [5.436, 2.27, 19.534], [3.545, 4.87, 16.291], [7.016, 5.589, 18.22], [8.179, 5.725, 19.843], [9.262, 9.913, 18.367], [3.819, 9.137, 23.361], [6.484, 0.394, 22.259], [7.599, 2.145, 21.962], [5.071, 5.643, 21.777], [6.484, 7.392, 22.26], [0.651, 0.416, 20.164], [5.114, 0.391, 23.734], [5.527, 4.419, 15.892], [7.93, 3.894, 23.778], [10.533, 8.988, 19.63], [2.149, 5.888, 17.473], [3.858, 9.516, 18.35], [7.596, 9.144, 21.964], [3.963, 7.306, 19.575], [3.819, 2.137, 23.361], [9.076, 2.142, 23.342], [10.368, 7.393, 23.709], [7.928, 0.395, 23.777], [10.325, 5.642, 21.754], [3.818, 5.637, 23.359], [5.071, 9.143, 21.778], [1.413, 7.599, 20.031], [2.776, 7.888, 17.892], [2.671, 7.387, 23.778], [6.114, 0.357, 20.094], [2.671, 3.888, 23.777], [5.115, 7.389, 23.734], [1.24, 0.388, 22.242], [9.344, 4.224, 19.427], [10.417, 0.176, 16.901], [1.239, 3.887, 22.239], [8.195, 1.717, 19.286], [2.671, 0.387, 23.782], [5.112, 5.703, 19.435], [9.076, 5.641, 23.342], [2.403, 2.835, 18.618], [0.56, 1.88, 17.928], [10.37, 3.889, 23.71], [6.485, 7.19, 20.188], [10.367, 0.392, 23.71], [5.115, 3.891, 23.735], [9.358, 7.198, 19.451], [5.072, 2.144, 21.778], [5.83, 7.709, 15.068], [4.692, 6.362, 17.363], [5.298, 8.982, 19.568], [3.598, 1.487, 19.19], [2.354, 2.136, 21.963], [7.444, 0.357, 18.012], [1.239, 7.388, 22.239], [9.075, 9.142, 23.342], [6.407, 5.98, 16.423], [7.598, 5.643, 21.962], [2.938, 3.04, 16.7], [1.27, 3.636, 20.058], [7.929, 7.392, 23.776], [6.484, 3.893, 22.26], [10.324, 9.142, 21.754], [1.078, 9.078, 17.786], [6.567, 9.071, 18.08], [8.833, 1.233, 12.834], [4.066, 4.036, 19.01], [5.732, 10.202, 12.079], [7.541, 8.933, 14.168], [3.396, 8.298, 15.964], [10.0, 9.731, 12.455], [6.587, 3.118, 9.989], [5.199, 10.261, 15.36], [7.521, 2.81, 13.692], [3.883, 0.75, 16.829], [1.152, 10.258, 14.653], [6.414, 4.062, 20.181], [7.167, 7.921, 14.745], [7.066, 0.724, 14.512], [7.057, 3.846, 9.217], [0.681, 5.675, 19.251], [9.207, 3.439, 12.424], [6.107, 2.405, 10.77], [8.51, 0.724, 16.329], [1.753, 0.384, 15.626], [8.49, 2.456, 13.006]]}, "run_times": ["melt and quench of 2 cells with the learned potential PET-MAD, 64 runs (164 atoms): 2,156 to 4,932 s each on 4 vCPUs (AMD EPYC, Intel Xeon).", "r²SCAN relaxation, 125 runs (164 atoms): 141 to 1,114 s each on 16 vCPUs (AMD EPYC, Intel Xeon).", "HSE06 single point, 4 runs (164 atoms): 451 to 696 s each on 16 vCPUs (AMD EPYC)."]}